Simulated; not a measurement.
{"film": "amorphous InGaZnO₄", "defect": "an oxygen vacancy", "method": "Plane-wave PAW DFT in VASP 6.6.1, with the potentials In_d, Ga_d_GW, Zn, O and H, at 450 eV, in a periodic amorphous cell of about 72 metal atoms, made self-consistent at the one k-point (¼, ¼, ¼). Each run begins with a rough one in PBEsol, which in a charged cell gives a BRMIX warning, as it starts from neutral atoms. Every run is a single point at a structure that r²SCAN relaxed in our DFT code, in a cell that a learned potential had quenched. A defect's structure is a minimum from a search about one site. It needn't be the lowest there, nor its charge the stable one. The cell has one defect for about 100 O, and a uniform background cancels any charge. Its O are matched to the perfect film's by the least movement, which also names any vacant site, and a distance from the defect is from the nearest of that site and its H. The O K edge is the absorption of X-rays by one O's 1s electron, in the dipole approximation, as the mean of three polarisations. The cell is made self-consistent, without spin, with a whole 1s electron or half of one taken from that O and from the cell, in the meta-GGA r²SCAN or LAK. With that density held, the empty levels are found at four special k-points. A line's energy is its level, plus the cost in total energy of the whole hole in the same functional, plus one constant for each method, which puts crystalline ZnO's highest peak at 537.6 eV, the median of seven published spectra, which span 1.1 eV. Lines are Gaussians, 1 eV wide at half height, and there are no vibrations or excitations of a second electron. Everything is for 528 to 548 eV. The edge is where the cross-section first reaches 0.25 Mb, the mean energy is weighted by it, and a peak is a maximum that stands out by 3% of the highest. An initial-state shift is the depth of r²SCAN's 1s level with no hole, less the mean in the perfect cell. For that, the levels of the half of the atoms that lie furthest from the defect are aligned with the perfect cell's. The O is the hydroxyl's, or at a vacancy the one within 4 Å whose level the vacancy changes most, up or down. It's compared with the O at the same site of the perfect film. A film's spectrum would be the mean over all its O. The initial-state shifts aren't corrected for the charged defect's periodic images or background. In, Ga and Zn count as bonded to O within 2.65, 2.35 and 2.5 Å, and to H within 2.45, 2.2 and 2.25, and H to O within 1.3.", "film's_making": "The film is modelled by 8 cubic, periodic and stoichiometric cells of 168 atoms, with no surface and no hydrogen of their own. A learned potential cooled each from a melt, at 10 K/ps from 1,900 to 700 K, at no pressure. r²SCAN relaxed the cells to zero pressure, though a cube keeps a shear stress of about 1 GPa, and aged them: it put a vacancy (neutral, and +2) or a proton at each O, or a hydride beside each metal atom, relaxed, undid that and relaxed again, and kept any form that was over 0.04 eV lower with no O–O or metal–metal bond. A wider search can still find lower ones. A sputtered or ALD film isn't made so, and its structure may differ.", "known_errors": "At three sites in r²SCAN with a whole hole, a 3×3×3 mesh in place of the four k-points changed the cross-section by 1% on average, and moved the edge and peaks by at most 0.1 eV, though a faint peak can come or go. No larger cell was tried, and no second code has repeated a spectrum.", "lab_check": "Six measured peaks of crystalline β-Ga₂O₃, In₂O₃ and Mg(OH)₂ were compared with our nearest ones. On the scale that we had fixed beforehand, from the highest peaks of ZnO and MgO, r²SCAN's with a whole hole were 1.0 eV off on average, or 30% of the peaks' spacing, which misses our bar of 15%. That matched different peaks of MgO, so after seeing the spectra we set the scale here on ZnO alone. On it the miss is 0.5 eV (15%) with a whole hole in either functional, which is no fresh test. Half a hole does as well on the oxides, but gives no separate first peak in the hydroxide. The heights weren't checked, and we found no measured spectrum of a film like these or of a defect.", "series": "O K edges: oxygen vacancies in amorphous InGaZnO₄", "cell": {"name": "cell 3, site 99", "atoms_with_no_defect": "In24 Ga24 Zn24 O96", "side_Å": 12.92, "film's_density_g/cm³": 5.84}, "charge": "+2", "metals_about_the_vacant_site_in_the_perfect_film": "InZn2", "atoms_within_4_Å_of_the_defect_or_described_below,_by_their_numbers_in_this_cell,_xyz_in_Å": "the vacant site: 0.00 0.00 0.00; O 138: -0.50 1.21 -1.15; In 2: 1.24 1.87 0.14; Zn 65: 0.10 -0.06 2.35; O 85: 0.71 -1.70 1.51; Zn 53: -1.21 -0.36 -2.14; Ga 34: -1.89 1.94 -0.11; O 159: 1.83 0.88 1.87; Ga 36: 0.60 -2.75 0.00; O 76: -0.55 2.68 0.99; O 140: 2.02 -2.30 -1.08; O 97: -1.72 0.61 2.69; O 75: 0.07 -1.49 -2.94; O 82: -2.80 -1.20 -1.50; O 111: -1.14 -3.17 -0.50; Zn 57: 2.21 -0.91 -2.50; O 105: -3.35 0.94 0.31; O 74: 2.94 1.61 -1.01; Zn 54: 0.01 2.03 -3.03; In 10: 2.63 -1.35 2.23; Ga 38: -2.80 -2.51 -0.18; O 153: 1.52 0.71 -3.39; O 106: -3.10 -1.77 1.52; Ga 29: -3.38 0.09 1.95; Zn 69: -1.23 2.49 2.82", "about_this_form": ["A wider search in r²SCAN has since found a lower form at this site and charge."], "O": "atom 138", "is": "the most changed O within 4 Å", "neighbours_(and_how_many_O_each_metal_has)": "Ga at 1.88 Å (4 O), Zn at 1.99 Å (4 O), Zn at 2.11 Å (4 O), In at 2.26 Å (5 O)", "from_the_defect_Å": 1.75, "in_the_perfect_film": "Ga at 1.85 Å (4 O), Zn at 1.96 Å (4 O), Zn at 2.03 Å (4 O), In at 2.35 Å (6 O)", "moved_from_there_Å": 1.4, "initial-state_shift_in_r²SCAN_eV": 0.88, "of_which_the_change_from_the_perfect_film_eV": 0.66, "absorption_in_the_perfect_film": {"cross-section_in_Mb_at_every_0.5_eV_from_528_eV": {"r²SCAN, whole hole": "0.00 0.00 0.00 0.00 0.00 0.00 0.02 0.06 0.15 0.29 0.46 0.67 0.89 1.04 0.96 0.86 0.91 1.06 1.15 1.08 0.89 0.80 0.75 0.71 0.64 0.51 0.39 0.36 0.35 0.32 0.30 0.29 0.26 0.27 0.30 0.31 0.32 0.33 0.30 0.26 0.25", "r²SCAN, half a hole": "0.00 0.00 0.00 0.00 0.00 0.01 0.05 0.11 0.19 0.29 0.39 0.54 0.80 0.95 0.87 0.84 0.91 1.06 1.27 1.32 1.22 1.12 1.09 1.04 0.88 0.66 0.56 0.52 0.46 0.42 0.39 0.35 0.33 0.34 0.36 0.37 0.39 0.36 0.30 0.27 0.29", "LAK, whole hole": "0.00 0.00 0.00 0.00 0.00 0.01 0.03 0.08 0.17 0.30 0.47 0.67 0.88 1.01 0.92 0.83 0.90 1.04 1.12 1.01 0.84 0.77 0.72 0.68 0.62 0.49 0.38 0.35 0.34 0.31 0.29 0.28 0.25 0.26 0.29 0.30 0.31 0.33 0.30 0.25 0.24"}, "peaks_in_eV_(and_Mb)": {"r²SCAN, whole hole": "534.5 (1.05), 537.1 (1.16), 546.4 (0.33)", "r²SCAN, half a hole": "534.5 (0.95), 537.3 (1.33), 546.0 (0.39)", "LAK, whole hole": "534.5 (1.01), 537.0 (1.12), 546.5 (0.33)"}, "edge_eV": {"r²SCAN, whole hole": 532.38, "r²SCAN, half a hole": 532.29, "LAK, whole hole": 532.32}, "mean_energy_eV": {"r²SCAN, whole hole": 538.39, "r²SCAN, half a hole": 538.73, "LAK, whole hole": 538.35}}, "absorption_with_the_defect": {"cross-section_in_Mb_at_every_0.5_eV_from_528_eV": {"r²SCAN, whole hole": "0.00 0.00 0.00 0.00 0.00 0.00 0.01 0.05 0.16 0.43 0.84 1.13 1.28 1.26 1.03 0.77 0.67 0.66 0.64 0.64 0.61 0.56 0.54 0.52 0.51 0.50 0.49 0.47 0.44 0.39 0.38 0.42 0.45 0.46 0.42 0.36 0.34 0.35 0.37 0.41 0.41", "r²SCAN, half a hole": "0.00 0.00 0.00 0.00 0.00 0.01 0.03 0.09 0.21 0.39 0.60 0.92 1.29 1.45 1.24 1.00 0.89 0.82 0.81 0.78 0.70 0.66 0.65 0.67 0.69 0.69 0.65 0.59 0.50 0.45 0.47 0.51 0.56 0.55 0.48 0.42 0.39 0.40 0.44 0.46 0.43", "LAK, whole hole": "0.00 0.00 0.00 0.00 0.00 0.00 0.02 0.06 0.18 0.50 0.94 1.19 1.29 1.20 0.92 0.68 0.60 0.61 0.61 0.61 0.59 0.54 0.51 0.49 0.48 0.48 0.48 0.46 0.43 0.40 0.39 0.42 0.45 0.45 0.42 0.36 0.33 0.33 0.35 0.40 0.40"}, "peaks_in_eV_(and_Mb)": {"r²SCAN, whole hole": "534.2 (1.30), 544.3 (0.46)", "r²SCAN, half a hole": "534.4 (1.45), 540.2 (0.70), 544.2 (0.57)", "LAK, whole hole": "534.0 (1.29), 544.3 (0.45)"}, "edge_eV": {"r²SCAN, whole hole": 532.22, "r²SCAN, half a hole": 532.12, "LAK, whole hole": 532.14}, "mean_energy_eV": {"r²SCAN, whole hole": 538.56, "r²SCAN, half a hole": 538.78, "LAK, whole hole": 538.5}}, "change_from_the_perfect_film_eV": {"edge": {"r²SCAN, whole hole": -0.16, "r²SCAN, half a hole": -0.17, "LAK, whole hole": -0.18}, "mean energy": {"r²SCAN, whole hole": 0.17, "r²SCAN, half a hole": 0.05, "LAK, whole hole": 0.14}}, "run_times": ["r²SCAN ground state, with core levels and field gradients, in VASP, 2 runs (167 to 168 atoms): 440 to 1,379 s each on 16 vCPUs (AMD EPYC, Intel Xeon).", "r²SCAN single point with a core hole, and its absorption at that density, in VASP, 2 runs (167 to 168 atoms): 1,465 to 2,809 s each on 16 vCPUs (AMD EPYC).", "r²SCAN single point with half a core hole, and its absorption at that density, in VASP, 2 runs (167 to 168 atoms): 2,694 to 2,829 s each on 16 vCPUs (AMD EPYC, Intel Xeon).", "LAK single point with a core hole, and its absorption at that density, in VASP, 2 runs (167 to 168 atoms): 2,595 to 3,436 s each on 16 vCPUs (AMD EPYC).", "LAK ground state, with core levels and field gradients, in VASP, 2 runs (167 to 168 atoms): 636 to 2,495 s each on 16 vCPUs (Intel Xeon)."]}